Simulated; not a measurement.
{"title": "A matched pair for the selective deposition of Mo: MoO₂Cl₂, with SiMe₃(NMe₂) as the inhibitor, on F-covered TiN and on HfO₂", "precursor": "MoO₂Cl₂ [dichlorodioxomolybdenum]", "inhibitor": "SiMe₃(NMe₂) [(dimethylamino)trimethylsilane]", "co-reactant": "H₂ [hydrogen]", "series": ["Selective deposition: MoO₂Cl₂ [dichlorodioxomolybdenum], after SiMe₃(NMe₂) [(dimethylamino)trimethylsilane], on two surfaces. The first is each member in turn, and the second is amorphous HfO₂ with 6.7 OH per nm²"], "method": "Plane-wave PAW DFT, on periodic slabs. Learned potentials quenched any glass and proposed the poses and paths, and r²SCAN+rVV10 refined the lowest, so it gives the structures, bond lengths and charges. The other functionals' energies are single points on those structures, with hybrids only where the slab has a gap. A lower pose or path may exist, and only a few sorts of first reaction were searched. On a layer those were up to three sorts at what is left of the surface, and one attack on the inhibitor.", "known_errors": "Such calculations failed our test of whether they predict a measured selectivity. A kinetic rule, which we fixed beforehand, turned their energies into a call of growth on one surface, on the other, or with no selectivity. It was right for 22 of 50 published cases (44%), where always saying “no selectivity” is right for 25. Of the 25 selective cases it got 6 and had 3 backwards, and it called 9 of the other 25 selective. Where all the functionals agreed it was right for 19 of 38. On 24 further cases it got 11, as does that same guess. This tests the slabs, the energies and that rule together, and says nothing of any one energy's accuracy. The simpler comparisons of rates that are given here weren't tested themselves, and neither they nor the methods' agreement should be read as a forecast of whether or where a film grows. Each surface is one small, ideal patch, which is taken to stay as it is. A rate is that of the most reactive site that was found, however scarce, so a face with few such sites can seem as reactive as one with many. Steps, grain boundaries, dirt, later reactions, the precursor's decomposition in the gas and the growth of nuclei are left out, so a ratio of first steps' rates isn't a film's selectivity. This method's transition states missed our check against measurements: r²SCAN+rVV10 put 18 of 19, mostly of small molecules on silicon and metals, lower against the gas than experiments do, and was off by 0.38 eV on average (76% of their mean size, or 3.7 decades in a rate at 250 °C), and rev-vdW-DF2 by 0.30 eV (59%). A second check judged r²SCAN+rVV10's mean errors by pass marks that we fixed beforehand. Its measurements are mostly of small molecules, and its desorptions mostly of weakly bound ones, near 200 K. The 55 free-energy barriers to desorption from metals were 22% off, mostly too high, which passes, but is no better than guessing one value for all (rev-vdW-DF2 was 30% off, mostly too low, and misses). Without Au and Ag r²SCAN+rVV10's error is 32%, which would miss. The 31 on bare oxides and graphite were 18% off, which passes (rev-vdW-DF2 was 29% off, and misses). The 20 prefactors of desorption were 1.5 decades off, mostly too high, which only just passes, but is no better than guessing one value for all. The 16 free-energy barriers to a first reaction on metals were 26% off, mostly too low, which misses (rev-vdW-DF2 was 26% off, mostly too low, and misses). The 14 free-energy barriers to a layer's decomposition on metals were 51% off, mostly too high, which misses, and is no better than guessing one value for all (rev-vdW-DF2 was 50% off, and misses). The worst was four times too high, in a perfect layer that left its fragments no free site, and 3 more layers gave no value. The 10 chances that a precursor reacts at a collision were 4.2 decades off, too high in 8, which misses, and is no better than guessing one value for all (rev-vdW-DF2 was 4.0 decades off, too high in 8, and misses). About half of those references are our estimates from the dose that saturates a face, whereas the calculation is for its best site. The 12 chances that H₂ or CH₄ reacts at a collision with a metal were 1.6 decades off, too high in 12, which passes (rev-vdW-DF2 was 1.0 decades off, too high in 10, and passes). The 43 full layers' densities were 27% off, which misses. On metals the outcome was right for 42 of 43 molecules that react on heating, and 18 of 27 that leave whole, which misses. Another 5 of its slowest cases hadn't ended. No rate was checked for a precursor of Mo, Ru or Hf, on a native oxide, or for any precursor on a layer.", "definitions": "Energies are electronic ones, in eV, with no zero-point term. A binding energy, a top and a reaction energy count from the surface and the molecule apart, and are negative where they lie lower. A reaction's top is its highest saddle, or what stands in for one, and its products may lie higher still. Its barrier is that top above the whole molecule's bound state, as it's given. No barrier was searched between that state and the gas or a path's start, so the desorption barrier is taken as the binding's size. A reaction's values are those of the site where its path was followed, and its product may lie lower at another. A table of the fastest reaction's rates takes each method's own fastest at each temperature. But on a layer each reaction's way in from the gas was followed too, and gives the top where it's the harder step. A layer's loss counts from the intact layer, with any co-reactant apart. It's that of one of the better-held molecules, so a weaker one may go sooner, and the last ones later. A method that has no value for it is given r²SCAN+rVV10's in the fates. Those and the uptakes are a freshly dosed layer's, before any co-reactant. A star marks what is bound to the surface, and ·H a molecule or ligand that has taken up a hydrogen.", "rates": {"about": "Rates are by transition-state theory, from each named method's energies on r²SCAN+rVV10's structures, with a value for each temperature. The spread is the range of the methods' logarithms. rev-vdW-DF2 and optB88-vdW are close kin, so their agreement shows little. Gases are ideal, with their translation, rigid rotation, symmetry number and spin. Calculated vibrations are r²SCAN+rVV10's harmonic ones, of the whole molecule and of the surface's light atoms that it engages. A small imaginary one counts as real, and any under 50 cm⁻¹ is raised to that. Vibrations from the clean face are r²SCAN+rVV10's harmonic ones for the same sort of state without the inhibitor, so they leave out any entropy that crowding takes. Estimated vibrations come from a rule of ours, which turns a gas's rigid motions into soft vibrations and is fitted to calculated ones, so their prefactors are only typical ones. On 919 calculated states, most of them outside that fit, it misses the free energy's thermal part by 12% on average (about 13-fold in a rate at 280 °C), and by far more with bulky ligands, so it's shifted to match a like calculated state where there is one. Every site is taken to cover 0.2 nm², to match the calculated one, to ignore its neighbours and to trap each molecule that strikes it while it's empty. Desorption follows from that by detailed balance. “At once” marks a constant over kT/h, about 10¹³ s⁻¹, where this theory fails and no spread is given. A reaction's rate is how fast an unreacted site is converted for good, if that were its only reaction. A product can fall back until its by-product leaves, or until a further step uses it up, which is assumed to take a second. Only the time that a site spends unreacted is counted, so a rate can exceed that step's. A layer's group that leaves as a molecule counts as lost only once it's in the gas. The rate includes the wait for a molecule, so it can't exceed the collisions, and methods that all reach that limit may still differ on the barrier. Tunnelling, other conformers and a weakly bound molecule's free gliding are left out, so the spread isn't the whole error. These are single steps on an ideal face, and not rates of growth.", "celsius": [250, 400, 550], "pressures_Pa": {"precursor": 10, "inhibitor": 100, "co-reactant": 100}}, "surfaces": {"F-covered TiN": {"is": "TiN(111), with a full layer of F in the places of the next N", "note": "The full, ordered layer is an idealised ending.", "work_function_eV": {"r²SCAN+rVV10": 4.31}}, "HfO₂": {"is": "amorphous HfO₂ with 6.7 OH per nm²", "note": "This is one patch of 1.2 nm² of one glass, whose sites differ from each other and from other patches'.", "slab's_band_edges_from_the_vacuum_eV": {"r²SCAN+rVV10": {"highest_filled": -5.69, "lowest_empty": -1.4}, "HSE06-D3(BJ)": {"highest_filled": -6.39, "lowest_empty": -1.07}}}}, "precursor_on_the_clean_surfaces": {"F-covered TiN": {"cell": "0.93 nm², 108 atoms before the gas, 3×3 k-points and 570 eV", "doubts": ["Some of these results are doubtful; see the notes after them."], "whole_molecule": {"held_by": "3 bonds between its O and the face's Ti and 1 bond between its Mo and the face's F", "shortest_distances_Å": {"its O to the face's Ti": 1.97, "its Mo to the face's F": 2.1}, "its_most_stretched_bond": "Mo–O, by 20%", "bader_charge_of_the_bound_molecule_e": -0.64, "binding_energy_eV": {"r²SCAN+rVV10": -0.75, "rev-vdW-DF2": -0.08, "optB88-vdW": -0.29, "spread": "0.67 eV (89%)"}, "vibrations": "calculated", "desorption": {"log10_prefactor_per_second_at_400_C": 17.4, "log10_rate_constant_per_second": {"r²SCAN+rVV10": [11.4, 12.8, "at once"], "rev-vdW-DF2": ["at once", "at once", "at once"], "optB88-vdW": ["at once", "at once", "at once"]}}}, "fastest_reaction_by_r²SCAN+rVV10_at_400_C": {"equation": "F* + MoO₂Cl₂ → MoO₂FCl₂*, bound by one of its O in the place of that F", "doubts": ["Some of these results are doubtful; see the notes after them."], "sort": "insertion of its Mo=O into the face's bond to F", "lengths_at_its_top_Å": {"F–Ti, parting": 2.01, "Mo–F, forming": 2.09, "O–Ti, forming": 1.99}, "bader_charge_of_the_gas's_atoms_at_its_end_e": -0.73, "barrier_eV": {"r²SCAN+rVV10": 0.02, "rev-vdW-DF2": 0.01, "optB88-vdW": 0.02, "spread": "0.01 eV"}, "reaction_energy_eV": {"r²SCAN+rVV10": -1.55, "rev-vdW-DF2": -0.99, "optB88-vdW": -1.19, "spread": "0.56 eV (36%)"}, "vibrations": "calculated", "log10_prefactor_per_second_at_400_C": 13.0, "notes_on_the_results": {"doubts": ["By r²SCAN+rVV10 at 400 °C its product mostly falls back, so its rate rests on the assumed further step, and would be higher if that is quicker.", "One of its bonds parts where no saddle was located, so its saddle is that of another stage.", "Its saddle is very loose, or another motion's."]}}, "log10_rate_of_the_fastest_reaction_per_site_per_second": {"r²SCAN+rVV10": [1.1, -2.1, -4.0], "rev-vdW-DF2": [-4.4, -6.3, -7.5], "optB88-vdW": [-2.4, -4.8, -6.3], "spread": [5.5, 4.2, 3.5]}, "notes_on_the_results": {"doubts": ["The face has rearranged under the bound molecule, in that 3 of its Ti–F bonds parted. The binding includes that, and no barrier to it was searched for."]}}, "HfO₂": {"cell": "1.19 nm², 105 atoms before the gas, 1×1 k-points and 540 eV", "doubts": ["Some of these results are doubtful; see the notes after them."], "whole_molecule": {"held_by": "2 bonds between its Mo and the face's O, 1 bond between its O and the face's Hf, 1 hydrogen bond between its Cl and the face's H and 1 hydrogen bond between its O and the face's H", "shortest_distances_Å": {"its Mo to the face's O": 2.07, "its O to the face's Hf": 2.21, "its Cl to the face's H": 2.14}, "its_most_stretched_bond": "Mo–Cl, by 9%", "bader_charge_of_the_bound_molecule_e": -0.22, "binding_energy_eV": {"r²SCAN+rVV10": -1.92, "rev-vdW-DF2": -1.5, "optB88-vdW": -1.7, "HSE06-D3(BJ)": -1.88, "ωB97M-V": -1.86, "spread": "0.42 eV (22%)"}, "vibrations": "calculated", "desorption": {"log10_prefactor_per_second_at_400_C": 18.1, "log10_rate_constant_per_second": {"r²SCAN+rVV10": [0.8, 4.7, 7.1], "rev-vdW-DF2": [4.8, 7.8, 9.7], "optB88-vdW": [3.0, 6.4, 8.5], "HSE06-D3(BJ)": [1.3, 5.0, 7.4], "ωB97M-V": [1.4, 5.1, 7.5], "spread": [4.0, 3.1, 2.6]}}}, "fastest_reaction_by_r²SCAN+rVV10_at_400_C": {"equation": "O–H* + MoO₂Cl₂ → O–MoO₂Cl* + HCl", "doubts": ["Some of these results are doubtful; see the notes after them."], "sort": "exchange of its Cl with the face's O–H", "lengths_at_its_top_Å": {"O–H, parting": 1.37, "H–Cl, forming": 1.44, "Mo–O, forming": 1.89}, "barrier_eV": {"r²SCAN+rVV10": 0.59, "rev-vdW-DF2": 0.48, "optB88-vdW": 0.54, "HSE06-D3(BJ)": 0.46, "ωB97M-V": 0.71, "spread": "0.25 eV (42%)"}, "reaction_energy_with_the_by_product_in_the_gas_eV": {"r²SCAN+rVV10": -1.02, "rev-vdW-DF2": -0.77, "optB88-vdW": -0.89, "HSE06-D3(BJ)": -1.1, "ωB97M-V": -1.01, "spread": "0.33 eV (32%)"}, "the_same_with_the_product_settled_to_a_lower_form_which_the_rates_do_not_use_eV": {"r²SCAN+rVV10": -1.22, "rev-vdW-DF2": -0.93, "optB88-vdW": -1.05, "HSE06-D3(BJ)": -1.31, "ωB97M-V": -1.21, "spread": "0.38 eV (31%)"}, "desorption_barrier_of_the_by_product_eV": {"r²SCAN+rVV10": 0.36, "rev-vdW-DF2": 0.33, "optB88-vdW": 0.36, "HSE06-D3(BJ)": 0.38, "ωB97M-V": 0.28, "spread": "0.10 eV (28%)"}, "vibrations": "calculated", "log10_prefactor_per_second_at_400_C": 12.4, "notes_on_the_results": {"doubts": ["An approximate top stands in for its transition state, so its rate is rough.", "Its top is a saddle that a separate search of ours found, and wasn't converged again here."]}}, "log10_rate_of_the_fastest_reaction_per_site_per_second": {"r²SCAN+rVV10": [4.2, 4.2, 4.1], "rev-vdW-DF2": [4.2, 4.2, 4.0], "optB88-vdW": [4.2, 4.2, 4.1], "HSE06-D3(BJ)": [4.2, 4.2, 4.1], "ωB97M-V": [4.2, 4.2, 4.1], "spread": [0.0, 0.0, 0.1]}, "other_reactions": [{"equation": "MoO₂Cl₂ → MoO₂Cl* + Cl*", "doubts": ["Some of these results are doubtful; see the notes after them."], "r²SCAN+rVV10": {"reaction_energy_eV": -1.87}, "notes_on_the_results": {"doubts": ["At 400 °C its product mostly falls back.", "One of its bonds parts where no saddle was located, so its saddle is that of another stage.", "Its saddle is very loose, or another motion's."]}}, {"equation": "O–H* + MoO₂Cl₂ → O–MoOCl₂(OH)*", "doubts": ["Some of these results are doubtful; see the notes after them."], "r²SCAN+rVV10": {"reaction_energy_eV": -1.96}, "notes_on_the_results": {"doubts": ["At 400 °C its product mostly falls back.", "Its reaction energy is that of a lower form of the product, to which no way was calculated."]}}], "notes_on_the_results": {"doubts": ["D3's coefficients for Mo switch near these structures, by a step of about 0.09 eV for each such atom, so HSE06-D3(BJ)'s values are less sure."]}}}, "inhibitor_on_the_clean_surfaces": {"F-covered TiN": {"cell": "0.93 nm², 108 atoms before the gas, 3×3 k-points and 570 eV", "whole_molecule": {"held_by": "no bond or hydrogen bond, going by distances", "shortest_distances_Å": {"its H to the face's F": 2.5}, "bader_charge_of_the_bound_molecule_e": 0.04, "binding_energy_eV": {"r²SCAN+rVV10": -0.51, "rev-vdW-DF2": -0.42, "optB88-vdW": -0.65, "spread": "0.23 eV (45%)"}, "vibrations": "calculated", "desorption": {"log10_rate_constant_per_second": {"r²SCAN+rVV10": [12.9, "at once", "at once"], "rev-vdW-DF2": ["at once", "at once", "at once"], "optB88-vdW": [11.6, 12.7, "at once"]}}}, "fastest_reaction_by_r²SCAN+rVV10_at_400_C": {"equation": "F* + SiMe₃(NMe₂) → NMe₂* + SiMe₃F", "doubts": ["Some of these results are doubtful; see the notes after them."], "sort": "a swap of its NMe₂ for the face's F", "lengths_at_its_top_Å": {"Si–N, parting": 2.4, "Si–F, forming": 1.73, "N–Ti, forming": 2.29}, "barrier_eV": {"r²SCAN+rVV10": 2.8, "rev-vdW-DF2": 3.07, "optB88-vdW": 3.03, "spread": "0.27 eV (10%)"}, "top_eV": {"r²SCAN+rVV10": 2.29, "rev-vdW-DF2": 2.65, "optB88-vdW": 2.38, "spread": "0.36 eV (16%)"}, "reaction_energy_with_the_by_product_in_the_gas_eV": {"r²SCAN+rVV10": 0.67, "rev-vdW-DF2": 0.79, "optB88-vdW": 0.72, "spread": "0.12 eV (18%)"}, "vibrations": "calculated", "log10_prefactor_per_second_at_400_C": 8.8, "notes_on_the_results": {"doubts": ["Its saddle is that of one stage of the reaction, and wasn't joined to the reactants and the product, so a higher one may lie on the way."]}}, "log10_rate_of_the_fastest_reaction_per_site_per_second": {"r²SCAN+rVV10": [-26.0, -20.8, -17.4], "rev-vdW-DF2": [-29.5, -23.5, -19.7], "optB88-vdW": [-26.9, -21.5, -18.0], "spread": [3.5, 2.7, 2.3]}}, "HfO₂": {"cell": "1.19 nm², 105 atoms before the gas, 1×1 k-points and 540 eV", "whole_molecule": {"held_by": "1 bond between its N and the face's Hf", "shortest_distances_Å": {"its N to the face's Hf": 2.73}, "its_most_stretched_bond": "Si–N, by 4%", "bader_charge_of_the_bound_molecule_e": 0.02, "binding_energy_eV": {"r²SCAN+rVV10": -1.17, "rev-vdW-DF2": -0.89, "optB88-vdW": -1.18, "HSE06-D3(BJ)": -1.27, "ωB97M-V": -1.31, "spread": "0.42 eV (36%)"}, "vibrations": "calculated", "desorption": {"log10_prefactor_per_second_at_400_C": 19.1, "log10_rate_constant_per_second": {"r²SCAN+rVV10": [9.3, 11.5, 12.9], "rev-vdW-DF2": [12.1, "at once", "at once"], "optB88-vdW": [9.3, 11.5, 12.8], "HSE06-D3(BJ)": [8.4, 10.8, 12.3], "ωB97M-V": [8.0, 10.5, 12.0], "spread": [4.1, null, null]}}}, "fastest_reaction_by_r²SCAN+rVV10_at_400_C": {"equation": "O–H* + SiMe₃(NMe₂) → O–SiMe₃* + HNMe₂", "sort": "exchange of its NMe₂ with the face's O–H", "lengths_at_its_top_Å": {"O–H, parting": 1.67, "H–N, forming": 1.04, "Si–O, forming": 1.85}, "barrier_eV": {"r²SCAN+rVV10": 0.76, "rev-vdW-DF2": 0.59, "optB88-vdW": 0.73, "HSE06-D3(BJ)": 0.84, "ωB97M-V": 0.98, "spread": "0.39 eV (51%)"}, "top_eV": {"r²SCAN+rVV10": -0.41, "rev-vdW-DF2": -0.29, "optB88-vdW": -0.45, "HSE06-D3(BJ)": -0.43, "ωB97M-V": -0.33, "spread": "0.16 eV (39%)"}, "reaction_energy_with_the_by_product_in_the_gas_eV": {"r²SCAN+rVV10": -0.96, "rev-vdW-DF2": -0.85, "optB88-vdW": -0.94, "HSE06-D3(BJ)": -1.02, "ωB97M-V": -0.95, "spread": "0.17 eV (18%)"}, "desorption_barrier_of_the_by_product_eV": {"r²SCAN+rVV10": 0.95, "rev-vdW-DF2": 0.84, "optB88-vdW": 1.01, "HSE06-D3(BJ)": 0.97, "ωB97M-V": 0.93, "spread": "0.17 eV (18%)"}, "vibrations": "calculated", "log10_prefactor_per_second_at_400_C": 11.7}, "log10_rate_of_the_fastest_reaction_per_site_per_second": {"r²SCAN+rVV10": [0.4, -0.3, -0.6], "rev-vdW-DF2": [-0.8, -1.1, -1.4], "optB88-vdW": [0.7, 0.0, -0.4], "HSE06-D3(BJ)": [0.5, -0.1, -0.5], "ωB97M-V": [-0.4, -0.9, -1.1], "spread": [1.5, 1.1, 1.0]}, "other_reactions": [{"equation": "SiMe₃(NMe₂) → SiMe₃* + NMe₂*, with further changes of bonds", "doubts": ["Some of these results are doubtful; see the notes after them."], "r²SCAN+rVV10": {"top_eV": 0.26, "reaction_energy_eV": -1.41}, "notes_on_the_results": {"doubts": ["Bonds other than its own changed too, and the energies include that.", "Its reaction energy is that of a lower form of the product, to which no way was calculated."]}}]}}, "inhibitor_layers": {"F-covered TiN": {"no_layer": "No layer was built, since by r²SCAN+rVV10 the whole molecule leaves within a second even at 100 °C, and no reaction that was found would leave a lasting product within an hour at 1 kPa and up to 400 °C."}, "HfO₂": {"height_Å": 3.5, "bonds_to_the_face": {"Si–O": {"for_each_molecule": 1.0, "mean_Å": 1.66}}, "share_of_the_face_hidden_from_above": 0.76, "widest_opening_from_above_Å": 3.5, "widest_opening_with_one_missing_Å": 5.1, "face's_protons_left_in_the_cell": {"O–H": 5}, "energy_of_adding_the_first_eV": {"r²SCAN+rVV10": -1.02, "rev-vdW-DF2": -0.89, "optB88-vdW": -1.01, "HSE06-D3(BJ)": -1.08, "ωB97M-V": -1.03, "spread": "0.19 eV (19%)"}, "loss_by_heat": {"equation": "C₃H₉OSi* + H* → C₃H₁₀OSi", "top_eV": {"r²SCAN+rVV10": 0.8, "rev-vdW-DF2": 0.73, "optB88-vdW": 0.74, "HSE06-D3(BJ)": 0.8, "ωB97M-V": 0.88, "spread": "0.15 eV (19%)"}, "note": "In r²SCAN+rVV10 its top is crossed far faster than this, and the rate is set by the escape of what leaves.", "reaction_energy_with_the_by_product_adsorbed_eV": {"r²SCAN+rVV10": 0.79, "rev-vdW-DF2": 0.72, "optB88-vdW": 0.72, "HSE06-D3(BJ)": 0.78, "ωB97M-V": 0.82, "spread": "0.10 eV (13%)"}, "reaction_energy_with_the_by_product_in_the_gas_eV": {"r²SCAN+rVV10": 2.28, "rev-vdW-DF2": 2.02, "optB88-vdW": 2.25, "HSE06-D3(BJ)": 2.31, "ωB97M-V": 2.36, "spread": "0.34 eV (15%)"}, "vibrations": "calculated", "log10_rate_per_molecule_per_second": {"r²SCAN+rVV10": [-2.8, 1.8, 4.7], "rev-vdW-DF2": [-0.3, 3.8, 6.3], "optB88-vdW": [2.0, 4.9], "HSE06-D3(BJ)": [-3.1, 1.6, 4.5], "ωB97M-V": [-3.6, 1.2, 4.2]}}, "loss_by_H₂": {"equation": "C₃H₉OSi* + H₂ → C₃H₁₀OSi + H*", "top_eV": {"r²SCAN+rVV10": 1.52, "rev-vdW-DF2": 1.53, "optB88-vdW": 1.58, "HSE06-D3(BJ)": 1.52, "ωB97M-V": 1.61, "spread": "0.09 eV (6%)"}, "reaction_energy_with_the_by_product_in_the_gas_eV": {"r²SCAN+rVV10": 2.01, "rev-vdW-DF2": 1.93, "optB88-vdW": 2.15, "HSE06-D3(BJ)": 1.98, "ωB97M-V": 1.98, "spread": "0.22 eV (11%)"}, "vibrations": "calculated", "log10_rate_per_molecule_per_second": {"r²SCAN+rVV10": [-12.2, -8.9, -6.7], "rev-vdW-DF2": [-12.3, -8.9, -6.8], "optB88-vdW": [-12.9, -9.3, -7.1], "HSE06-D3(BJ)": [-12.2, -8.8, -6.7], "ωB97M-V": [-13.1, -9.6, -7.3], "spread": [0.9, 0.8, 0.6]}}}}, "precursor_on_a_full_layer": {"HfO₂": {"note": "These take the layer as given, though r²SCAN+rVV10 doesn't show it to stay at 400 or 550 °C.", "cell": "1.19 nm², with 141 atoms in the slab and its layer, 1×1 k-points and a cutoff of 540 eV", "not_searched": ["The clean face's reaction O–H* + MoO₂Cl₂ → O–MoOCl₂(OH)* wasn't searched here."], "whole_molecule": {"held_by": "bonding of its Mo to the face's O and hydrogen bonding of its O to the face's H", "shortest_distances_Å": {"its O to the face's H": 1.75, "its Mo to the face's O": 2.07}, "height_of_its_Mo_above_the_undisturbed_layer's_highest_heavy_atom_Å": -3.2, "bader_charge_of_the_bound_molecule_e": -0.25, "binding_energy_eV": {"r²SCAN+rVV10": -1.19, "rev-vdW-DF2": -0.83, "optB88-vdW": -1.09, "HSE06-D3(BJ)": -1.43, "spread": "0.60 eV (50%)"}, "vibrations": "estimated", "desorption": {"log10_prefactor_per_second_at_400_C": 17.8, "log10_rate_constant_per_second": {"r²SCAN+rVV10": [6.8, 9.2, 10.8], "rev-vdW-DF2": [10.3, 12.0, 13.0], "optB88-vdW": [7.7, 10.0, 11.4], "HSE06-D3(BJ)": [4.5, 7.5, 9.4], "spread": [5.8, 4.5, 3.6]}}}, "fastest_reaction_by_r²SCAN+rVV10_at_400_C": {"equation": "O–H* + MoO₂Cl₂ → O–MoO₂Cl* + HCl", "doubts": ["Some of these results are doubtful; see the notes after them."], "sort": "exchange of its Cl with the face's O–H", "lengths_at_its_top_Å": {"O–H, parting": 2.22, "H–Cl, forming": 1.3, "Mo–O, forming": 1.89}, "barrier_eV": {"r²SCAN+rVV10": 0.88, "rev-vdW-DF2": 0.82, "optB88-vdW": 0.8, "HSE06-D3(BJ)": 0.85, "spread": "0.08 eV (9%)"}, "top_eV": {"r²SCAN+rVV10": -0.32, "rev-vdW-DF2": -0.01, "optB88-vdW": -0.29, "HSE06-D3(BJ)": -0.58, "spread": "0.57 eV (178%)"}, "reaction_energy_with_the_by_product_in_the_gas_eV": {"r²SCAN+rVV10": -0.33, "rev-vdW-DF2": -0.16, "optB88-vdW": -0.36, "HSE06-D3(BJ)": -0.64, "spread": "0.48 eV (145%)"}, "vibrations": "calculated and from the clean face and estimated", "log10_prefactor_per_second_at_400_C": 13.2, "notes_on_the_results": {"doubts": ["Its saddle wasn't followed down to the reactants and the products.", "In the learned potential its products didn't keep the equation's bonds while they lay together on the surface, so only their energy apart is given.", "Other bonds changed too, or an inhibitor was pushed up, and the energies include that."]}}, "log10_rate_of_the_fastest_reaction_per_site_per_second": {"r²SCAN+rVV10": [2.2, 1.5, 1.2], "rev-vdW-DF2": [-0.8, -0.8, -0.7], "optB88-vdW": [1.9, 1.3, 1.0], "HSE06-D3(BJ)": [4.0, 3.4, 2.7], "spread": [4.8, 4.2, 3.4]}, "other_reactions": [{"equation": "MoO₂Cl₂ → MoO₂Cl* + Cl*", "doubts": ["Some of these results are doubtful; see the notes after them."], "r²SCAN+rVV10": {"top_eV": 0.03}, "notes_on_the_results": {"doubts": ["At 400 °C its product mostly falls back.", "Other bonds changed too, or an inhibitor was pushed up, and the energies include that."]}}, {"equation": "O–[C₃H₉Si]* + MoO₂Cl₂ → O–MoOCl₂(O[C₃H₉Si])*, where the inhibitor's group is in square brackets", "doubts": ["Some of these results are doubtful; see the notes after them."], "r²SCAN+rVV10": {"top_eV": 0.26}, "notes_on_the_results": {"doubts": ["At 400 °C its product mostly falls back.", "Its saddle wasn't followed down to the reactants and the products."]}}]}}, "precursor_on_a_layer_with_one_molecule_missing": {"HfO₂": {"note": "These take the layer as given, though r²SCAN+rVV10 doesn't show it to stay at 400 or 550 °C.", "cell": "1.19 nm², with 129 atoms in the slab and its layer, 1×1 k-points and a cutoff of 540 eV", "doubts": ["Some of these results are doubtful; see the notes after them."], "not_searched": ["The clean face's reaction O–H* + MoO₂Cl₂ → O–MoOCl₂(OH)* wasn't searched here."], "whole_molecule": {"held_by": "bonding of its Mo to the face's O, bonding of its O to the face's Hf and hydrogen bonding of its Cl to the face's H", "shortest_distances_Å": {"its Mo to the face's O": 2.08, "its O to the face's Hf": 2.37}, "height_of_its_Mo_above_the_undisturbed_layer's_highest_heavy_atom_Å": -3.4, "bader_charge_of_the_bound_molecule_e": -0.22, "binding_energy_eV": {"r²SCAN+rVV10": -1.61, "rev-vdW-DF2": -1.21, "optB88-vdW": -1.47, "HSE06-D3(BJ)": -1.74, "spread": "0.53 eV (33%)"}, "vibrations": "estimated", "desorption": {"log10_prefactor_per_second_at_400_C": 18.7, "log10_rate_constant_per_second": {"r²SCAN+rVV10": [3.4, 6.8, 9.0], "rev-vdW-DF2": [7.2, 9.8, 11.4], "optB88-vdW": [4.7, 7.8, 9.8], "HSE06-D3(BJ)": [2.1, 5.8, 8.1], "spread": [5.1, 4.0, 3.3]}}}, "fastest_reaction_by_r²SCAN+rVV10_at_400_C": {"equation": "O–H* + MoO₂Cl₂ → O–MoO₂Cl* + HCl", "sort": "exchange of its Cl with the face's O–H", "lengths_at_its_top_Å": {"O–H, parting": 1.11, "H–Cl, forming": 1.7, "Mo–O, forming": 1.92}, "barrier_eV": {"r²SCAN+rVV10": 0.75, "rev-vdW-DF2": 0.68, "optB88-vdW": 0.69, "HSE06-D3(BJ)": 0.73, "spread": "0.07 eV (9%)"}, "top_eV": {"r²SCAN+rVV10": -0.85, "rev-vdW-DF2": -0.54, "optB88-vdW": -0.78, "HSE06-D3(BJ)": -1.02, "spread": "0.48 eV (56%)"}, "reaction_energy_with_the_by_product_in_the_gas_eV": {"r²SCAN+rVV10": -0.74, "rev-vdW-DF2": -0.57, "optB88-vdW": -0.72, "HSE06-D3(BJ)": -0.94, "spread": "0.37 eV (50%)"}, "desorption_barrier_of_the_by_product_eV": {"r²SCAN+rVV10": 0.41, "rev-vdW-DF2": 0.37, "optB88-vdW": 0.47, "HSE06-D3(BJ)": 0.44, "spread": "0.10 eV (24%)"}, "vibrations": "calculated and from the clean face and estimated", "log10_prefactor_per_second_at_400_C": 13.2}, "log10_rate_of_the_fastest_reaction_per_site_per_second": {"r²SCAN+rVV10": [4.2, 4.1, 3.6], "rev-vdW-DF2": [3.6, 2.5, 1.8], "optB88-vdW": [4.2, 3.9, 3.2], "HSE06-D3(BJ)": [4.2, 4.2, 4.0], "spread": [0.6, 1.7, 2.2]}, "other_reactions": [{"equation": "MoO₂Cl₂ → MoO₂Cl* + Cl*", "doubts": ["Some of these results are doubtful; see the notes after them."], "notes_on_the_results": {"doubts": ["Its top is a constrained structure, and no saddle.", "At 400 °C its product mostly falls back.", "No top was located before its product, and none is given. A constrained structure beyond that product stands in for one in its rates, which would be about the same without it.", "Other bonds changed too, or an inhibitor was pushed up, and the energies include that."]}}, {"equation": "O–[C₃H₉Si]* + MoO₂Cl₂ → O–MoOCl₂(O[C₃H₉Si])*, where the inhibitor's group is in square brackets", "r²SCAN+rVV10": {"top_eV": 0.53, "reaction_energy_eV": -1.46}}], "notes_on_the_results": {"doubts": ["D3's coefficients for Mo switch near these structures, by a step of about 0.12 eV for each such atom, so HSE06-D3(BJ)'s values are less sure."]}}}, "comparison": {"about": "These are calculated steps on ideal slabs, and no forecast of whether or where a film grows, even where the methods agree. A rule that we built on such steps called 22 of 50 published cases of selective deposition rightly (44%), where always saying “no selectivity” gets 25. What follows comes from the same states as the rates above. The precursor's uptake is how often an empty site gains it for at least a second. Where the bound molecule stays that long, every collision is assumed to count, less any that a calculated saddle before that state turns back. Otherwise it's the collisions times the chance of its likeliest reaction that leaves its central atom there. It has a range where a product can fall back or carry that atom off, or where the whole molecule, if it ignored its neighbours, would fill most sites but leaves within a second, as the further step that uses that state up takes a second or no time. Where r²SCAN+rVV10 has a by-product leave within that second, its calculated exit is the further step, and gives no range. By our own criterion the inhibitor stays where a lone molecule takes the layer's form within 100 s at 100 Pa, and then can't return to the gas within a second. A form that loses an H to a metal, or an acidic one to a bare metallic nitride's N or a metal's adsorbed O (whose hop to the metal is assumed), stays instead unless it's over 0.2 eV uphill in free energy, with that H adsorbed or gone as H₂ at 0.1 Pa, and always where we lack the H's energy. The layer is then taken to be complete, unless heat removes one of its molecules, or takes one over the top of a scission on a metal (other than a β hydrogen's), within a second, which may only thin it, and the precursor then has no rate. Nor has it where a form that wouldn't last crosses such a top, or loses one of two fragments other than H, sooner than it returns to the gas. Otherwise, where no form stays the surface is taken to be clean, though a few molecules may still break there, and where only another form does, whose layer wasn't calculated, the precursor has no rate. A layer is full by our own cut-off on what a further molecule gains, and a missing molecule's site is as it was before the inhibitor came. Further bonds, cross-links and reactions of a molecule's leftover ligands are left out, and only a few sorts of loss were searched. A form that has given off a by-product is assumed not to return, though on a hydroxylated oxide it might, by taking a neighbouring OH's proton.", "the_inhibitor's_fate": {"F-covered TiN": {"r²SCAN+rVV10": ["reacts too slowly to stay", "reacts too slowly to stay", "reacts too slowly to stay"], "rev-vdW-DF2": ["reacts too slowly to stay", "reacts too slowly to stay", "reacts too slowly to stay"], "optB88-vdW": ["reacts too slowly to stay", "reacts too slowly to stay", "reacts too slowly to stay"]}, "HfO₂": {"r²SCAN+rVV10": ["stays", "thins or decomposes", "thins or decomposes"], "rev-vdW-DF2": ["stays", "thins or decomposes", "thins or decomposes"], "optB88-vdW": ["stays", "thins or decomposes", "thins or decomposes"], "HSE06-D3(BJ)": ["stays", "thins or decomposes", "thins or decomposes"], "ωB97M-V": ["stays", "thins or decomposes", "thins or decomposes"]}}, "log10_of_the_precursor's_uptake_on_F-covered TiN_over_that_on_HfO₂": {"without the inhibitor": {"r²SCAN+rVV10": ["-3.2 to 0.0", "-6.2 to -0.3", "-8.1 to -0.8"], "rev-vdW-DF2": ["-8.6 to -5.1", "-10.4 to -5.0", "-11.5 to -4.7"], "optB88-vdW": ["-6.6 to -3.0", "-8.9 to -3.4", "-10.3 to -3.5"], "spread": [5.4, 4.7, 3.9]}}, "at_400_C": {"the inhibitor": "By r²SCAN+rVV10, on F-covered TiN the inhibitor reacts too slowly to stay, and on HfO₂ it thins or decomposes. On HfO₂ heat removes a better-held molecule of the layer in about 10^-2 s (C₃H₉OSi* + H* → C₃H₁₀OSi, +2.3 eV). What that leaves can differ from the calculated gap.", "without the inhibitor": "By r²SCAN+rVV10, on F-covered TiN the precursor is taken up by reacting (F* + MoO₂Cl₂ → MoO₂FCl₂*, bound by one of its O in the place of that F), at about 10^-2 s⁻¹, or at about 10^4 s⁻¹ if that product, which can fall back, is used up at once. On F-covered TiN part of that reaction's way has no calculated top, so the rate may be too high. On F-covered TiN that reaction may have an easier way than the one that is given, so the rate may be too low. On HfO₂ the precursor is taken up by reacting (O–H* + MoO₂Cl₂ → O–MoO₂Cl* + HCl), at very roughly 10^4 s⁻¹. On HfO₂ the top is approximate, so the rate is rough. Its calculated uptake is left undecided between the two by r²SCAN+rVV10, but at least tenfold faster on HfO₂ by rev-vdW-DF2 and optB88-vdW."}}}